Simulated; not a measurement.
{"formula": "Ti5Pd", "space_group": "P4/mmm", "property": "magnetic ground state among collinear orders", "method": {"name": "r²SCAN", "program": "dft", "known_error": "On metals with no moment on V to Ni or in an f shell in our tests, it told rightly whether a magnet has a net moment or is an antiferromagnet in 4 of 7, gave moments to 7 of 18 that have no magnetic order, and made weak magnets' moments several times too large. Its competing phases and elements may have used any of our builds. Put on one zero, their energies agreed within 0.13 meV per atom in nine of ten, but about one magnetic run in fifty ended in another state."}, "notes": ["The moments are spins alone, and a site's is that within a sphere whose radius is about 0.4 of its atom's shortest bond.", "A label such as Ti1 counts that element's sites, in the structure's order.", "r²SCAN can give a metal moments that are too large, or that the real one lacks, and can choose the wrong order."], "caution": "Some of these results are doubtful; see the notes after them.", "structure": {"cell": {"a": 3.078, "c": 10.599}, "sites": [["Ti", "1a", 0, 0, 0], ["Ti", "2g", 0, 0, 0.3446], ["Ti", "2h", 0.5, 0.5, 0.1783], ["Pd", "1d", 0.5, 0.5, 0.5]], "relaxed_in": "r²SCAN", "starting_structure": "a calculated one from the Alexandria database"}, "values": {"magnetic_order": "antiferromagnetic", "kind_of_order_is_decided_in_this_method": true, "net_moment_μB_per_formula_unit": 0.0, "site_moments_μB": {"Ti1": [0.97, -0.97], "Ti2": [0.27, -0.27]}, "list_of_orders": [{"order": "spins opposed in all of the Ti1–Ti1 pairs at 3.08 Å and all at 10.60 Å", "energy_meV_per_magnetic_atom": -56}, {"order": "the ground state's order (spins opposed in all of the Ti1–Ti1 pairs at 3.08 Å and none at 10.60 Å)", "energy_meV_per_magnetic_atom": -56}, {"order": "no moments", "energy_meV_per_magnetic_atom": 0}]}, "ground_state": {"method": "r²SCAN", "program": "dft", "energy_above_hull_meV_per_atom": 53}, "notes_on_the_results": {"notes": ["By their coarse meshes of k-points, the list's energies can be several meV off.", "Another structure of this formula, one from Alexandria in space group Cmmm, lies 9 meV per atom below the crystal.", "Spins are opposed in all of the Ti1–Ti1 pairs at 3.08 Å and in none at 4.35 Å. The spins form alternating (110) layers, 2.2 Å apart.", "This is the lowest state found from 23 collinear starts. The list's distances and energies, per magnetic atom, are from rougher runs with fewer k-points, on one structure close to the final one. With the two compared states relaxed and with the full k-points, this state lies 55 meV per magnetic atom below the state without moments. The order that is lowest in the list ends 3.2 meV per magnetic atom above this one. The atoms that count as magnetic here are 1/5 of the Ti."]}}